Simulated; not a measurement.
{"formula": "KCrO2", "space_group": "R-3m", "property": "dielectric response", "method": {"name": "r²SCAN+U (U = 1 eV on Cr) finite displacements for the vibrations and the Born charges, by forces and Berry phases, and HSE06 perturbation theory for the electronic permittivity, at 0 K, in its magnetic order and averaged over that order's domains", "program": "dft", "known_error": "In our tests of this method on magnetic insulators in which HSE06 gave a value, most of them with a U, the electronic permittivity was typically 5% from the measured one (12 crystals, whose mean errors reached 10%), and the static one typically 7% (15, many measured at room temperature, whose mean errors reached 21%)."}, "notes": ["The indices and the reflectance, at normal incidence, hold well below the gap and above the vibrations, and the polarisability is by Clausius and Mossotti's relation. A single permittivity is a mean over directions, and the single index and the reflectance follow from the mean electronic permittivity. The principal indices are listed lowest first, and the birefringence is their spread.", "Tensors have x along a and y in the plane of a and b, and a Born tensor is that of the atom at its site's listed position, with a row for each direction of the field.", "The listed frequencies are harmonic, at Γ and transverse, with each degenerate set given once. Stability away from Γ wasn't calculated.", "The remaining notes are on the crystal's structure and ground state.", "In our tests on oxides, the gap in r²SCAN with a U missed measured ones by 0.5 eV on average, and was about as often too wide as too narrow.", "r²SCAN+U can choose the wrong magnetic order, or give one to a crystal that really has none."], "caution": "Some of these results are doubtful; see the notes after them.", "values": {"static_permittivity": 8.98, "electronic_permittivity": 3.9, "ionic_permittivity": 5.09, "refractive_index": 1.97, "principal_refractive_indices": [1.815, 2.049, 2.049], "birefringence": 0.233, "reflectance_below_the_gap": 0.107, "electronic_polarisability_Å3_per_formula_unit": 5.64, "static_permittivity_tensor": [[10.1, 0, 0], [0, 10.1, 0], [0, 0, 6.72]], "electronic_permittivity_tensor": [[4.2, 0, 0], [0, 4.2, 0], [0, 0, 3.29]], "born_charges_e": [{"site": "K", "mean": 1.3, "tensor": [[1.03, 0, 0], [0, 1.03, 0], [0, 0, 1.83]]}, {"site": "Cr", "mean": 2.89, "tensor": [[3.65, 0, 0], [0, 3.65, 0], [0, 0, 1.38]]}, {"site": "O", "mean": -2.09, "tensor": [[-2.34, 0, 0], [0, -2.34, 0], [0, 0, -1.6]]}], "infrared_active_frequencies_cm-1": [140, 253, 427, 531], "permittivity_that_each_adds": [0.37, 0.79, 3.57, 0.36], "other_optical_frequencies_cm-1": [440, 558], "highest_polar_longitudinal_frequency_cm-1": 646}, "structure": {"cell": {"a": 3.055, "c": 17.85}, "sites": [["K", "3a", 0, 0, 0], ["Cr", "3b", 0, 0, 0.5], ["O", "6c", 0, 0, 0.2236]], "relaxed_in": "r²SCAN+U (U = 1 eV on Cr)", "starting_structure": "a measured one from the Crystallography Open Database"}, "ground_state": {"method": "r²SCAN+U", "program": "dft", "energy_above_hull_meV_per_atom": 0, "magnetic_order": "antiferromagnetic"}, "notes_on_the_results": {"notes": ["Those differ slightly, which adds to the error of any difference between the runs, and can by itself fail a check.", "Perturbation theory here doesn't take r²SCAN with spin, so the electronic permittivity is HSE06's, on the same structure. The field's k-mesh was a little too coarse. So HSE06's response is corrected by half of the change that PBEsol+U shows from that mesh to a converged one, since HSE06's electronic permittivity changed by about that share in our tests. Uncorrected, the mean electronic permittivity is 3.86.", "Of the 5.09 that the ions add to the mean permittivity, 3.57 comes from the vibration at 427 cm⁻¹ (kinetic energy 67% O and 33% Cr) and 0.79 from that at 253 cm⁻¹ (68% K, 17% Cr and 15% O). The lowest vibration that adds 0.1 or more is at 140 cm⁻¹ (68% K and 25% Cr), and adds 0.37. The polar vibrations' mean frequency, weighted by what each adds and taken over inverse squares, is 313 cm⁻¹.", "The lowest optical vibration's kinetic energy is 68% K and 25% Cr, and the highest one's 100% O.", "The structure's symmetry forbids piezoelectricity.", "For comparison, the crystal was relaxed again and calculated wholly in PBEsol, with a U of 2.8 eV on Cr. Its volume there is 1.1% smaller. Its gap on the k-mesh is then 2.84 eV. That gives a mean electronic permittivity of 4.55 and a static one of 9.60, with the lowest vibration at 139 cm⁻¹. That relaxation, and any run in PBEsol with phonons or Berry phases, count in this record's times, but not in its values.", "The remaining notes are on the crystal's structure and ground state.", "The lowest calculated mixture of competing phases rests on the fitted energy of Cr, with which that metal's compounds are usually off by 0.1 eV for each of its atoms, and seldom by over 0.3. Alloys and other metal-rich compounds of Cr are left out in r²SCAN+U, and one of them might lower the mixture."]}, "run_times": {"this_property": ["r²SCAN+U finite-difference Γ-point phonons with their ground state (16 atoms, 60 k-points, spin-polarised): 94 s on 16 vCPUs (AMD EPYC).", "r²SCAN+U single point with Berry-phase polarisation, 17 runs (16 atoms, 192 k-points, spin-polarised): 8 to 42 s each on 16 vCPUs, summing to 7.5 min.", "HSE06 single point (16 atoms, 15 k-points, spin-polarised): 12 s on 16 vCPUs (AMD EPYC).", "HSE06 DFPT permittivity and Born charges with their ground state (16 atoms, 15 k-points, spin-polarised): 9.9 min on 16 vCPUs (Intel Xeon).", "PBEsol+U single point (16 atoms, 60 k-points, spin-polarised): 8 s on 4 vCPUs (AMD EPYC).", "PBEsol+U single point, 2 runs (16 atoms, 225 k-points, spin-polarised): 6 to 8 s each on 16 vCPUs (AMD EPYC).", "PBEsol+U single point with band energies, 6 runs (16 atoms, 225 k-points, spin-polarised): from 9 s (bands at 11 k-points) to 18 s (bands at 111 k-points) on 16 vCPUs (AMD EPYC), summing to 76 s.", "PBEsol+U DFPT permittivity and Born charges with their ground state (16 atoms, 15 k-points, spin-polarised): 36 s on 16 vCPUs (AMD EPYC).", "PBEsol+U DFPT permittivity and Born charges with their ground state (16 atoms, 80 k-points, further k-points of its own for the field's response, spin-polarised): 27 s on 16 vCPUs (AMD EPYC).", "PBEsol+U relaxation (16 atoms, 60 k-points, spin-polarised, 6 steps): 7 s on 16 vCPUs (AMD EPYC).", "PBEsol+U DFPT Γ-point phonons, permittivity and Born charges with their ground state (16 atoms, 80 k-points, further k-points of its own for the field's response, spin-polarised): 46 s on 16 vCPUs (AMD EPYC).", "Together these used 6.0 vCPU-hours."]}}